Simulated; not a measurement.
{"formula": "Sc3Al", "space_group": "P6_3/mmc", "property": "electric field gradients and quadrupole couplings", "method": {"name": "r²SCAN", "program": "dft", "known_error": "In our tests on 74 crystals, none a known magnet or with a U, 83 quadrupole couplings lay typically 10% from the measured ones, but small ones can be far off, and in four salts with nearly degenerate d orbitals Fe's Mössbauer splittings were mostly 1.6 to 3 times too large."}, "notes": ["The gradients are for atoms at rest. Vzz is the tensor's principal value of largest size. A coupling is the size of eQVzz/h, for the isotope's tabulated quadrupole moment Q (Stone, IAEA, INDC(NDS)-0833, 2021).", "The gradients are those of the magnetic state, whose order, uneven filling of the orbitals or slight distortion can give a site a gradient or an asymmetry that the structure's symmetry forbids. Where it makes a site's atoms differ, the largest is given. An NQR line leaves out the hyperfine field of that order, which would split it.", "The remaining notes are on the crystal's structure and ground state.", "r²SCAN can give a metal moments that are too large, or that the real one lacks, and can choose the wrong order."], "caution": "Some of these results are doubtful; see the notes after them.", "structure": {"cell": {"a": 6.301, "c": 5.075}, "sites": [["Sc", "6h", 0.8287, 0.6574, 0.25], ["Al", "2c", "1/3", "2/3", 0.25]], "relaxed_in": "r²SCAN", "starting_structure": "a calculated one from the Materials Project"}, "values": {"sites": {"Sc": {"Vzz_1e21_V_per_m2": -0.57, "asymmetry": 0.64, "isotope": "45Sc", "quadrupole_coupling_size_MHz": 3.03, "highest_NQR_line_MHz": 0.622}, "Al": {"Vzz_1e21_V_per_m2": -0.01}}}, "ground_state": {"method": "r²SCAN", "program": "dft", "energy_above_hull_meV_per_atom": 0, "magnetic_order": "ferromagnetic"}, "notes_on_the_results": {"notes": ["By Löwdin's projections, Al's p orbital along the axis of Vzz holds 0.99 electrons, and the two across it 0.98 each on average. These counts move charge from anions to cations, so they compare only between sites with like neighbours, and to about 0.03 electron. In our tests an imbalance of under 0.2 electron followed the gradient poorly.", "At Sc, a coarser mesh of k-points may change the gradient by up to a quarter, or by 0.04 × 10²¹ V/m² where it is small.", "At Al the asymmetry comes out as 0.00, with Vzz along c, and 27Al's coupling and highest NQR line as 0.045 and 0.013 MHz. Only Vzz is given as a value, and it shows only that the gradient is near zero, since in a metal so small a one may be mostly the k-mesh's noise.", "The remaining notes are on the crystal's structure and ground state.", "Learned potentials relaxed some other structures of this formula and put them higher, and DFT didn't calculate them, so one may still be lower."]}, "run_times": {"this_property": ["r²SCAN single point with electric field gradients, 2 runs (8 atoms, spin-polarised): 23 s (1,300 k-points) and 32 s (2,704 k-points) on 16 vCPUs (AMD EPYC).", "r²SCAN single point (8 atoms, 640 k-points, spin-polarised): 42 s on 4 vCPUs (AMD EPYC).", "Together these used 17 vCPU-minutes."]}}